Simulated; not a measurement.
{"property": "core-level binding energies and their shifts (XPS)", "surface": "bare Cu(111)", "species": "BrF3 (bromine trifluoride), after a reaction on the surface. It is split into Br (bonded to the surface's Cu) and 3 × F (bonded to the surface's Cu). Within the adsorbate 3 Br–F bonds opened.", "structure_from": "r²SCAN+rVV10 in our DFT code relaxed it, after a search with a learned potential. That search was for the whole adsorbate and met this product on the way, so other products may lie lower, and the barrier to it wasn't calculated. In that functional it lies at -8.33 eV from the clean slab and the free adsorbate.", "series": ["Core levels of the products of the adsorption of fluorinating gases on bare Cu(111), changing the gas", "Core levels of the products of the adsorption of the compounds MF3 on bare Cu(111), changing the central atom M", "Core levels of the products of the adsorption of BrF3 on the metals, nitrides and oxides that meet in selective deposition, changing the surface"], "slab": "The slab was cut from the bulk crystal, with 4 atomic layers. The lowest 2 are held at the bulk's places. Here its cell has 64 Cu, Br and 3 F in all, on 0.88 nm², which makes 1.14 of the added species per nm².", "definition": "A binding energy is the energy that takes one electron out of that atom's core shell, with the other electrons relaxed and the nuclei held, as in the main line of an X-ray photoelectron spectrum (XPS). It counts from the Fermi level. For a shift from a gas, the clean face's work function is added. A shift is this line less the other, so that a positive one is a higher binding energy. Its initial-state part is the change in the depth of the shell's Kohn–Sham level without a hole, and its final-state part is the rest, which is negative where the hole is better screened. Satellites, multiplets and vibrations are left out.", "method": "Plane-wave PAW DFT in VASP 6.6.1, in r²SCAN, RPBE and PBEsol, all on that one structure, with a cutoff of 450 eV, real-space projectors, Gaussian smearing of 0.15 eV, a shifted 4×4 mesh, and the Coulomb kernel cut off across the vacuum. The PAW files are Cu, Br_GW and F. Each energy is the difference of two self-consistent total energies, with and without the hole (ΔSCF). The hole is spherical and has no spin, and the rest of the core is frozen. The runs have no spin. The electron goes to the Fermi level. Our own classical correction, for a charge and its mirror image with the calculated dipole, takes out the repulsion of the hole's periodic images. Charges are Bader's, from critic2, and count the hole's own. They're only a rough guide to a shift, since a hole makes its atom's basin swell, and the border between two atoms of one element moves easily. So a species' gain of Bader electrons overstates what the hole draws from the slab, most of all where its atom is bonded to the surface. A bond here is a distance within about 0.4 Å of the sum of two covalent radii.", "scale": "The calculation gives only differences, so each functional is made to match one measured line of each element, which no shift depends on: Br 3d5/2 at 77.36 eV in HBr gas (as given by Beach, 1985); F 1s at 694.31 eV in HF gas (as given by Beach, 1985); Cu 2p3/2 at 932.7 eV from the Fermi level in copper (as given by the X-Ray Data Booklet).", "known_errors": "Our lab check was on faces of metals, clean and with atoms or small molecules. r²SCAN missed 19 measured shifts of the substrate's own top atoms by 0.07 eV on average, or 20% of their mean size (RPBE by 0.06 eV and PBEsol by 0.06 eV), and by 0.1 at most, and had the right sign in 15 of the 15 of 0.2 eV or more. It missed 34 binding energies by 0.20 eV on average, or 0.05% (RPBE by 0.26 eV and PBEsol by 0.27 eV), and by 0.7 at most. In a change of those from one species or surface to another it missed by 0.29 eV, or 23% of the changes' mean size. That met our own marks. It had no case like this one, with such a species on this sort of substrate, so these values' errors may be larger. On the molecules by which we chose the PAW files, r²SCAN's shifts differed on average from those of all-electron PySCF, whose whole core relaxes, by 0.08 eV for Br (3%; 4 molecules; 0.01 eV in the final-state part alone), 0.03 eV for F (3%; 8 molecules; 0.01 eV in the final-state part alone) and 0.09 eV for Cu (16%; 3 molecules; 0.10 eV in the final-state part alone). In tests on Al, Cu or Ru, a line moved by 0.02 eV on average and 0.07 at most with the holes twice as far apart, at the same coverage (6 holes, in PBEsol); by 0.01 eV on average and 0.02 at most with a finer k-mesh (6 holes, in PBEsol); by 0.04 eV on average and 0.14 at most with a cutoff of 600 eV and exact projectors (6 holes, in r²SCAN). At the top of a tall species the holes' distance moved one by 0.11 eV. No thicker slab of a metal was tested. No shift of a surface species from a free molecule was checked against measurements, and such a one also has the error of the face's vacuum level. The lines are for this coverage, and include the field of the species in the other cells. In three PBEsol tests outside metals, a quarter of the coverage moved a line by 0.14 to 0.37 eV, or 14 to 27% of the species' change to the vacuum level. A line also depends on its structure: bonds 0.02 Å shorter moved one molecule's Hf 4f by 0.22 eV.", "substrate": {"about": "Its own lines are of a hole in a supercell of 64 atoms of the bulk crystal, at the slab's calculated lattice. The scales' crystals have lattices of their own, so even a pure metal's line can differ a little from the one that sets its scale.", "binding_energy_eV": {"Cu 2p3/2": {"r²SCAN": 932.8, "RPBE": 932.81, "PBEsol": 932.81}}, "clean_face's_work_function_eV": {"r²SCAN": 4.85, "RPBE": 4.61, "PBEsol": 4.92}, "work_function_with_the_species_in_r²SCAN_eV": 5.49}, "lines": [{"line": "Br 3d5/2", "atom": "Br1", "which_is": "Br, bonded to 3 Cu of the surface", "atoms_like_it_with_itself": 1, "bond_lengths_ang": {"surface Cu": [2.46, 2.5, 2.5]}, "height_over_the_clean_face's_outermost_heavy_atom_ang": 2.0, "binding_energy_eV": {"r²SCAN": 68.66, "RPBE": 68.78, "PBEsol": 68.74}, "shifts": [{"from": "free BrF3's Br bonded to 3 F", "eV": {"r²SCAN": -8.54, "RPBE": -8.38, "PBEsol": -8.16}, "initial-state_part_in_r²SCAN_eV": -4.86, "final-state_part_in_r²SCAN_eV": -3.68}], "in_r²SCAN": {"bader_charge_without_and_with_the_hole_e": [-0.4, 0.05], "species'_gain_of_bader_electrons_with_the_hole": 0.58, "correction_for_the_hole's_images_already_included_eV": -0.02}}, {"line": "F 1s", "atom": "F2", "which_is": "F, bonded to 3 Cu of the surface", "atoms_like_it_with_itself": 3, "bond_lengths_ang": {"surface Cu": [2.02, 2.02, 2.11]}, "height_over_the_clean_face's_outermost_heavy_atom_ang": 1.4, "binding_energy_eV": {"r²SCAN": 683.04, "RPBE": 683.07, "PBEsol": 683.14}, "shifts": [{"from": "free BrF3's F bonded to Br (the mean of 3 such atoms, at 692.59 eV in r²SCAN, which lie from 691.93 to 693.90)", "eV": {"r²SCAN": -4.7, "RPBE": -4.75, "PBEsol": -4.55}, "initial-state_part_in_r²SCAN_eV": -1.63, "final-state_part_in_r²SCAN_eV": -3.07}], "in_r²SCAN": {"bader_charge_without_and_with_the_hole_e": [-0.7, -0.06], "species'_gain_of_bader_electrons_with_the_hole": 0.41, "range_of_the_like_atoms'_initial-state_shifts_from_this_one_eV": [-0.06, 0.05], "correction_for_the_hole's_images_already_included_eV": -0.01}}, {"line": "Cu 2p3/2", "atom": "Cu3", "which_is": "surface Cu bonded to 9 Cu, and to 2 F of the species", "atoms_like_it_with_itself": 1, "bond_lengths_ang": {"Cu": "2.48 to 2.61", "species F": [2.11, 2.16]}, "height_over_the_clean_face's_outermost_heavy_atom_ang": 0.1, "binding_energy_eV": {"r²SCAN": 932.19, "RPBE": 932.18, "PBEsol": 932.19}, "shifts": [{"from": "the substrate's own line", "eV": {"r²SCAN": -0.61, "RPBE": -0.63, "PBEsol": -0.62}, "initial-state_part_in_r²SCAN_eV": -0.79, "final-state_part_in_r²SCAN_eV": 0.18}], "in_r²SCAN": {"bader_charge_without_and_with_the_hole_e": [0.33, 0.83], "correction_for_the_hole's_images_already_included_eV": 0.0}}, {"line": "Cu 2p3/2", "atom": "Cu4", "which_is": "surface Cu bonded to 9 Cu, and to F of the species", "atoms_like_it_with_itself": 7, "bond_lengths_ang": {"Cu": "2.44 to 2.58", "species F": [2.08]}, "height_over_the_clean_face's_outermost_heavy_atom_ang": 0.0, "binding_energy_eV": {"r²SCAN": 932.38, "RPBE": 932.38, "PBEsol": 932.38}, "shifts": [{"from": "the substrate's own line", "eV": {"r²SCAN": -0.42, "RPBE": -0.43, "PBEsol": -0.43}, "initial-state_part_in_r²SCAN_eV": -0.53, "final-state_part_in_r²SCAN_eV": 0.11}], "in_r²SCAN": {"bader_charge_without_and_with_the_hole_e": [0.19, 0.68], "range_of_the_like_atoms'_initial-state_shifts_from_this_one_eV": [-0.04, 0.04], "correction_for_the_hole's_images_already_included_eV": 0.0}}, {"line": "Cu 2p3/2", "atom": "Cu5", "which_is": "surface Cu bonded to 9 Cu, and to Br of the species", "atoms_like_it_with_itself": 3, "bond_lengths_ang": {"Cu": "2.45 to 2.55", "species Br": [2.5]}, "height_over_the_clean_face's_outermost_heavy_atom_ang": 0.0, "binding_energy_eV": {"r²SCAN": 932.63, "RPBE": 932.64, "PBEsol": 932.64}, "shifts": [{"from": "the substrate's own line", "eV": {"r²SCAN": -0.17, "RPBE": -0.17, "PBEsol": -0.17}, "initial-state_part_in_r²SCAN_eV": -0.3, "final-state_part_in_r²SCAN_eV": 0.13}], "in_r²SCAN": {"bader_charge_without_and_with_the_hole_e": [0.11, 0.61], "range_of_the_like_atoms'_initial-state_shifts_from_this_one_eV": [-0.03, 0.03], "correction_for_the_hole's_images_already_included_eV": 0.0}}], "agreement_of_the_functionals": {"shifts_whose_sign_they_agree_on": 5, "shifts_whose_sign_they_disagree_on": 0, "their_mean_span": "0.12 eV, or 4% of the shifts' mean size"}, "clean_face's_top_atoms'_binding_energies_in_r²SCAN_eV": ["Cu bonded to 9 Cu, 0.0 Å deep: 932.48", "Cu bonded to 12 Cu, 2.0 Å deep: 932.77"], "structure": {"about": "In Å, with z along the outward normal. The atoms with lines are numbered, and the rest of the species and the slab's nearest atoms follow.", "cell_ang": [[10.07, 0.0, 0.0], [-5.035, 8.721, 0.0], [0.0, 0.0, 19.0]], "atoms": ["Br1 0.00 0.00 0.00", "F2 -3.83 -3.65 -0.60", "Cu3 -2.44 -2.82 -1.95", "Cu4 -5.01 1.51 -2.01", "Cu5 0.07 1.52 -1.99", "F -3.69 0.75 -0.59", "F -0.99 -3.68 -0.59", "Cu 0.14 -2.85 -2.01", "Cu -1.18 -5.10 -2.01", "Cu -3.72 -5.09 -2.01", "Cu -5.04 -2.83 -1.99", "Cu -3.73 -0.70 -2.02", "Cu -2.43 1.55 -2.00", "Cu -1.19 -0.67 -2.04", "Cu -6.21 2.24 -4.03", "Cu -7.48 1.49 -2.06", "Cu -3.69 -2.14 -4.00", "Cu -1.19 2.21 -4.03", "Cu 1.31 2.24 -4.03", "Cu 1.36 -0.67 -1.99", "Cu -1.20 -2.14 -4.02", "Cu -6.25 -0.68 -2.07", "Cu -4.96 0.05 -4.07", "Cu -3.71 2.21 -4.05", "Cu -1.21 3.69 -2.07", "Cu 0.07 0.05 -4.06", "Cu -2.45 -4.31 -4.04", "Cu -3.68 3.70 -2.09", "Cu -2.44 0.04 -4.04", "Cu -7.50 0.04 -4.07", "Cu -4.97 4.41 -4.06"]}, "run_times": ["the ground state of a slab in VASP, in PBEsol and then RPBE and then r²SCAN (68 atoms): 2,442 s on 16 vCPUs (AMD EPYC).", "a core hole of a slab in VASP, in PBEsol and then RPBE and then r²SCAN, 5 runs (68 atoms): 1,315 to 2,687 s each on 16 vCPUs (AMD EPYC, Intel Xeon)."]}